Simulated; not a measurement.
{"formula": "Mg2Al2Te2Se3", "space_group": "P-3m1", "property": "spin–orbit splittings at the band edges", "method": {"name": "r²SCAN with spin–orbit coupling", "program": "dft", "known_error": "In our tests on 11 semiconductors with no atom heavier than tellurium, r²SCAN's split-off energies were typically 5% under the measured ones (in Carrier and Wei, arXiv:cond-mat/0403409), while its gaps are usually too narrow, and its spin splittings have had only one test against measurement (Sakano et al., arXiv:1205.3005)."}, "notes": ["The bands, and so the gap, were made self-consistent with spin–orbit coupling, with no atom moved.", "The crystal has an inversion, which with time reversal keeps every level twofold, so no band's spins are split.", "The remaining notes are on the crystal's structure and ground state.", "The gap in r²SCAN+rVV10 is typically 20 to 30% too narrow, by our tests.", "With spin–orbit coupling a gap in r²SCAN+rVV10 is usually too narrow, so it needn't be nearer the real one than the gap without."], "values": {"r²SCAN_gap_without_the_coupling_eV": 2.23, "r²SCAN_gap_with_the_coupling_eV": 2.08, "valence_top_at": "Γ", "conduction_bottom_at": "M", "valence_spin_splitting_meV": 0, "valence_spin_splitting_coefficient_α_eV_Å": 0, "conduction_spin_splitting_meV": 0, "conduction_spin_splitting_coefficient_α_eV_Å": 0}, "structure": {"cell": {"a": 4.038, "c": 16.566}, "sites": [["Mg", "2d", "1/3", "2/3", 0.0943], ["Al", "2d", "1/3", "2/3", 0.6854], ["Te", "2d", "1/3", "2/3", 0.3907], ["Se", "1a", 0, 0, 0], ["Se", "2d", "1/3", "2/3", 0.8241]], "relaxed_in": "r²SCAN+rVV10", "starting_structure": "a calculated one, made by putting other elements into a structure from the Materials Project or the Crystallography Open Database and relaxing it with the learned potential PET-OMat"}, "ground_state": {"method": "r²SCAN+rVV10", "program": "dft", "energy_above_hull_meV_per_atom": 3, "magnetic_order": "none"}, "notes_on_the_results": {"notes": ["Without the coupling, neither edge is a threefold level that lies clear of the other bands, so no split-off energy is given."]}, "run_times": {"this_property": ["r²SCAN single point, 2 runs (9 atoms): 10 s (225 k-points) and 18 s (72 k-points) on 4 vCPUs (Intel Xeon).", "r²SCAN single point with band energies, 2 runs (9 atoms, 72 k-points): 10 s (bands at 11 k-points) and 12 s (bands at 60 k-points) on 4 vCPUs (Intel Xeon 6975P-C).", "r²SCAN+SOC single point with band energies (9 atoms, 72 k-points, with a search for the band edges over many further k-points): 8 s on 16 vCPUs (AMD EPYC).", "Together these used 5.5 vCPU-minutes."]}}